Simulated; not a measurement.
{"formula": "Mg2TiAu3", "space_group": "P4/mmm", "property": "magnetic moments under pressure", "method": {"name": "r²SCAN, from cells of slightly less and more volume with the shape and atoms relaxed, at 0 K", "program": "dft", "known_error": "In our tests of r²SCAN on three strongly magnetic metals, the net moment's fall with pressure was within 12% of the measured one in two of them, but three times too small in YFe₂, and in 29 crystals whose d ln m/d ln V was 1 or more, another meta-GGA found no magnetic order in half, and typically differed by a factor of two in the rest."}, "notes": ["The values leave out spin–orbit coupling.", "The remaining notes are on the crystal's structure and ground state.", "r²SCAN can give a metal moments that are too large, or that the real one lacks, and can choose the wrong order."], "values": {"log_moment_slope_with_log_volume": 0.41, "hydrostatic_bulk_modulus_GPa": 106}, "structure": {"cell": {"a": 3.149, "c": 10.489}, "sites": [["Mg", "2g", 0, 0, 0.3333], ["Ti", "1a", 0, 0, 0], ["Au", "1d", 0.5, 0.5, 0.5], ["Au", "2h", 0.5, 0.5, 0.1655]], "relaxed_in": "r²SCAN", "starting_structure": "a calculated one from the Alexandria database"}, "ground_state": {"method": "r²SCAN", "program": "dft", "energy_above_hull_meV_per_atom": 21, "magnetic_order": "antiferromagnetic"}, "notes_on_the_results": {"notes": ["With 2% less and more volume (steps of 0.02 in ln V), and the shape and atoms relaxed, in the same magnetic order, the pressure changes by +2.23 and −2.01 GPa, which is a bulk modulus of 106 GPa. Each 1% of volume changes a by 0.33% and c by 0.34%.", "The integral of the spin density's size, which is 0.19 μB per atom, changes by −0.86% when squeezed and by +0.79% when stretched, so d ln m/d ln V is 0.41."]}, "run_times": {"this_property": ["r²SCAN relaxation in a fixed cell, 7 runs (12 atoms, 484 k-points, spin-polarised): from 21 s (1 step) to 39 s (4 steps) on 16 vCPUs (AMD EPYC), summing to 3.1 min."]}}